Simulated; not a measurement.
{"formula": "PrCrO4", "space_group": "I4_1/amd", "property": "orbital make-up of the electronic states", "method": {"name": "r²SCAN+U (U = 1 eV on Cr), with Löwdin's projections of the states", "program": "our DFT code", "known_error": "In our tests on eleven compounds of Cr to Ni, VASP's U, which acts on other orbitals than our DFT code's, gave the d states 1 to 9 points more of the valence edge, in one made the lowest empty state another band's, and moved the d states' centre up by up to 0.4 eV and the anion's p down by up to 0.6 in the five where those were compared, while another choice of orbitals often changes a share by 10 to 60% of itself."}, "notes": ["Our DFT code projects the states on free atoms' orbitals, made orthogonal by Löwdin's method, and our own script averages over energy, so counts and shares are approximate.", "A shell's centre is the mean energy of the middle 80% of its filled states, over all its element's atoms, and its marks are the means around their 10% and 90% points. Its count includes its share of the bonds, so a formally empty shell has one too.", "What a shell has below the lowest energy that is counted, as in the 2s bands of N, O and F, is left out, so its count can be short.", "Energies are from the valence-band top, and states are counted down to −12 eV. A shell may have gaps between its marks, so its centre is a mean and needn't be a level. Weight in a distant band can pull a mark far out, and the centre too.", "The U lowers the filled states of the shell that it acts on and raises the empty ones, so these figures depend on its size.", "The shares of the highest filled and the lowest empty state are means over any states that are degenerate with them. Those within 0.3 eV can differ, since a flatter band nearby can outweigh that state.", "The rest of the states lies in shells that aren't named, such as most elements' outer s, or in no orbital, as between the atoms. Most metals' empty p shells aren't projected on, so their neighbours' counts and shares take in part of that weight.", "The d shell of Pr is wide enough to take in part of the neighbours' states, so its weight in the filled states can be too high.", "The remaining notes are on the crystal's structure and ground state.", "Pr is calculated as trivalent, with its 4f electrons held in the core, so their moment and levels are left out. Its PAW file is pslibrary's, regenerated with an added f projector that was set by agreement with VASP.", "Pr's filled 4f level can really lie above the anions' bands, and narrow the gap greatly.", "r²SCAN+U can choose the wrong magnetic order, or give one to a crystal that really has none."], "caution": "The crystal's structure or ground state is in some doubt; see the notes after the results.", "values": {"filled_shells": {"Pr 5d": {"electrons_per_atom": 1.1, "centre_eV": -4.62, "lower_mark_eV": -6.0, "upper_mark_eV": -2.7}, "Cr 3d": {"electrons_per_atom": 3.9, "centre_eV": -5.06, "lower_mark_eV": -6.0, "upper_mark_eV": -1.6}, "O 2p": {"electrons_per_atom": 4.8, "centre_eV": -4.04, "lower_mark_eV": -5.8, "upper_mark_eV": -2.5}}, "shares_within_0.3_eV_of_the_valence_band_top_percent": {"O 2p": 49, "Cr 3d": 44, "Pr 5d": 4, "the rest": 4}, "shares_within_0.3_eV_of_the_conduction_band_bottom_percent": {"Cr 3d": 57, "O 2p": 34, "Pr 5d": 4, "the rest": 5}, "shares_of_the_highest_filled_state_percent": {"O 2p": 52, "Cr 3d": 43, "Pr 5d": 1, "the rest": 3}, "shares_of_the_lowest_empty_state_percent": {"Cr 3d": 61, "O 2p": 29, "Pr 5d": 4, "the rest": 7}}, "structure": {"origin_choice": 2, "cell": {"a": 7.38, "c": 6.451}, "sites": [["Pr", "4a", 0, 0.75, 0.125], ["Cr", "4b", 0, 0.25, 0.375], ["O", "16h", 0, 0.074, 0.2056]], "relaxed_in": "r²SCAN+U (U = 1 eV on Cr)", "starting_structure": "a measured one from the Crystallography Open Database"}, "ground_state": {"method": "r²SCAN+U", "program": "our DFT code", "energy_above_hull_meV_per_atom": 1, "magnetic_order_without_4f_moments": "antiferromagnetic"}, "notes_on_the_results": {"notes": ["The remaining notes are on the crystal's structure and ground state.", "The electrons with a U may settle in several states, and this is the lowest that a search found in this cell.", "In our tests on oxides of tetravalent or pentavalent Cr, so narrow a gap in r²SCAN with a U was typically a quarter of HSE06's. So it may be several times too narrow, though the only one that we could set against measurement was too wide."]}, "run_times": {"this_property": ["Our DFT code, r²SCAN+U single point with density of states (12 atoms, 6×6×6 k-mesh, 12×12×12 k-mesh for the density of states, spin-polarised): 59 s on 16 vCPUs (AMD EPYC)."]}}